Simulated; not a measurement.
{"formula": "Y2ScAuC", "space_group": "P4/mmm", "property": "magnetic moments under pressure", "method": {"name": "r²SCAN, from cells of slightly less and more volume with the shape and atoms relaxed, at 0 K", "program": "dft", "known_error": "In our tests of r²SCAN on three strongly magnetic metals, the net moment's fall with pressure was within 12% of the measured one in two of them, but three times too small in YFe₂, and in 29 crystals whose d ln m/d ln V was 1 or more, another meta-GGA found no magnetic order in half, and typically differed by a factor of two in the rest."}, "notes": ["The values leave out spin–orbit coupling."], "caution": "The crystal's structure or ground state is in some doubt; see the notes after the results.", "values": {"log_moment_slope_with_log_volume": null, "hydrostatic_bulk_modulus_GPa": 92.9}, "structure": {"cell": {"a": 4.905, "c": 4.379}, "sites": [["Y", "2e", 0, 0.5, 0.5], ["Sc", "1a", 0, 0, 0], ["Au", "1c", 0.5, 0.5, 0], ["C", "1b", 0, 0, 0.5]], "relaxed_in": "r²SCAN", "starting_structure": "a calculated one from the Alexandria database"}, "ground_state": {"method": "r²SCAN", "program": "dft", "energy_above_hull_meV_per_atom": 79, "magnetic_order": "ferromagnetic", "kind_of_order_is_decided_in_this_method": false}, "notes_on_the_results": {"notes": ["With 2% less and more volume (steps of 0.02 in ln V), and the shape and atoms relaxed, in the same magnetic order, the pressure changes by +1.93 and −1.78 GPa, which is a bulk modulus of 92.9 GPa. Each 1% of volume changes a by 0.35% and c by 0.31%.", "The remaining notes are on the crystal's structure and ground state.", "The magnetic order is undecided, since no order with opposed spins was tried. DFT often gives a metal weak moments that the real one lacks, so this one's may not be real.", "The moments vanish in a run with spin–orbit coupling, so the magnetic order that is given may exist only without it.", "The run with spin–orbit coupling was repeated from larger moments and by direct minimisation, which found no state that keeps the moments. No other order of spins was started. On the same coarse k-mesh, a run without the coupling has 144% of the ground state's net moment, so these runs can't show what the coupling does to the ground state's own moments. The first runs, with the coupling and without it, were on the DFT code, and the repeats on 0.2.0."]}, "run_times": {"this_property": ["r²SCAN relaxation in a fixed cell, 5 runs (5 atoms, 784 k-points, spin-polarised, 1 step): 11 to 15 s each on 16 vCPUs (Intel Xeon), summing to 61 s."]}}